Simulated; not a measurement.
{"formula": "B13C2", "space_group": "R-3m", "property": "lattice thermal conductivity", "of": {"temperature_K": 600}, "method": {"name": "the phonons' Boltzmann equation with three-phonon, four-phonon and isotope scattering but none by electrons, and wave-like tunnelling between branches, on forces from r²SCAN", "program": "The DFT code, phono3py 4.13 and FourPhonon 1.3, with our own scripts for the force constants", "known_error": "In our test on six metals, against the lattice's part in published calculations that have the electrons' scattering, three came within 15% and three were about 2 to 4 times too high, and four carbides and nitrides that we checked for their high values were 4 to 9 times too high."}, "notes": ["The conductivity is a mean over directions, for the perfect lattice as it is at 0 K, whether or not that survives to this temperature.", "The force constants were fitted to the forces in 84 randomly displaced supercells, without the long-range forces of Born charges, which need a gap.", "In r²SCAN the crystal has no gap, or one of under 0.1 eV. Heat that electrons carry, which is most of a good metal's, is left out, and so is their scattering of phonons. In our test, InAs, InSb and black phosphorus, whose calculated gaps are under 0.1 eV, came within 13% of their measured conductivities. Cu, TiC and θ-TaN came within 15% of the lattice's part in published calculations that have that scattering, but W was 4 times as high. Al was about 2 to 3.5 times as high as published even without it.", "The strongest bonds set the cubic forces' share, which says little of a loosely held atom.", "The carriers' medians are weighted by the heat that each mode carries, and that of the free path needn't be the product of the other two. These medians follow whichever modes still carry the heat, so more scattering can raise them.", "Branches are counted from the lowest at each wavevector.", "The phonons' mesh has 441 wavevectors, and a listed mode's share of the heat is that of all its equivalent wavevectors together. The modes nearest Γ also stand for the longer waves that the mesh misses, so their shares, and those of the lowest frequencies, depend on the mesh.", "Tunnelling between branches is in the conductivity, and is left out of the shares of the heat and of the medians. Tunnelling isn't calculated again for any figure in grains, with one isotope or without four-phonon scattering.", "The grains' walls are taken to scatter every phonon.", "The heat capacity and the diffusivity too are the vibrations' alone.", "The supercells' electrons are smeared by 0.2 eV, which weakens any anomaly that comes from the Fermi surface.", "Wavevectors q are in the reciprocal axes of the conventional cell."], "caution": "Some of these results are doubtful; see the notes after them.", "structure": {"cell": {"a": 5.646, "c": 12.092}, "sites": [["B", "3a", 0, 0, 0], ["B", "18h", 0.1054, 0.8946, 0.3869], ["B", "18h", 0.1616, 0.8384, 0.1418], ["C", "6c", 0, 0, 0.1189]], "relaxed_in": "r²SCAN", "starting_structure": "a calculated one from the Materials Project"}, "values": {"conductivity_W_per_m_K": 39, "conductivity_by_axis_W_per_m_K": {"a": 40, "b": 40, "c": 36}, "isotopically_pure_conductivity_W_per_m_K": 42, "conductivity_in_100_nm_grains_W_per_m_K": 23, "lattice_thermal_diffusivity_mm2_per_s": 8.8, "isochoric_heat_capacity_MJ_per_m3_K": 4.39, "heat_carriers": {"median_free_path_nm": 61, "median_speed_km_per_s": 7.8, "median_lifetime_ps": 7.0, "percent_of_heat_capacity_that_carries_half_the_heat": 0.87}, "frequency_below_which_heat_is_carried_cm-1": {"50%": 177, "90%": 436}, "percent_of_heat_by_frequency_cm-1": {"0 to 100": 11, "100 to 200": 41, "200 to 300": 27, "300 to 400": 8, "400 to 500": 7, "500 to 600": 3, "over 600": 4}, "percent_of_heat_by_branch": {"1": 24, "2": 31, "3": 27, "4": 2, "5": 1, "6": 1, "7 to 45": 13}, "modes_that_carry_the_most_heat": [{"branch": 3, "at": "q = (1/7, 0, 0)", "equivalent_wavevectors": 6, "frequency_cm-1": 143, "speed_km_per_s": 14, "lifetime_ps": 15, "percent_of_heat": 7.2}, {"branch": 2, "at": "q = (1/7, 0, 0)", "equivalent_wavevectors": 6, "frequency_cm-1": 88, "speed_km_per_s": 8.8, "lifetime_ps": 33, "percent_of_heat": 6.1}, {"branch": 3, "at": "q = (1/7, 0, 1/3)", "equivalent_wavevectors": 6, "frequency_cm-1": 178, "speed_km_per_s": 13, "lifetime_ps": 8.8, "percent_of_heat": 3.0}, {"branch": 2, "at": "q = (0, 1/7, 1/3)", "equivalent_wavevectors": 6, "frequency_cm-1": 121, "speed_km_per_s": 8.6, "lifetime_ps": 18, "percent_of_heat": 2.8}, {"branch": 1, "at": "q = (0, 1/7, 1/3)", "equivalent_wavevectors": 6, "frequency_cm-1": 112, "speed_km_per_s": 8.5, "lifetime_ps": 18, "percent_of_heat": 2.7}, {"branch": 3, "at": "q = (0, 1/7, 1/3)", "equivalent_wavevectors": 6, "frequency_cm-1": 175, "speed_km_per_s": 13, "lifetime_ps": 8.2, "percent_of_heat": 2.7}, {"branch": 3, "at": "q = (0, 0, 1/3)", "equivalent_wavevectors": 2, "frequency_cm-1": 130, "speed_km_per_s": 14, "lifetime_ps": 17, "percent_of_heat": 2.7}, {"branch": 2, "at": "q = (1/7, 0, 1/3)", "equivalent_wavevectors": 6, "frequency_cm-1": 119, "speed_km_per_s": 8.5, "lifetime_ps": 17, "percent_of_heat": 2.6}], "heat_capacity_weighted_anharmonic_linewidth_percent_of_frequency": 0.65, "cubic_forces_at_classical_thermal_displacements_percent_of_harmonic": 20, "four_phonon_percent_of_heat_carrying_phonons_scattering": 4, "tunnelling_percent_of_conductivity": 2}, "ground_state": {"method": "r²SCAN", "program": "dft", "energy_above_hull_meV_per_atom": 0, "magnetic_order": "none"}, "notes_on_the_results": {"notes": ["Its phonons live so long that scattering by electrons, which is left out, may well dominate. So the conductivity may be several times too high, and fall too fast with temperature.", "The conductivity would be 5% higher without four-phonon scattering, and unchanged in the relaxation-time approximation.", "Our own correction for the longest sound waves, which phono3py's mesh samples poorly, gives 15% of the conductivity.", "A separate calculation of its harmonic spectrum, by frozen waves, found no imaginary mode at its own wavevectors."]}, "run_times": {"this_property": ["Drawing of randomly displaced supercells: 2 s on 4 vCPUs (Intel Xeon).", "r²SCAN single point, 88 runs: from 7 s (45 atoms, 60 k-points) to 37 s (75 atoms, 50 k-points) on 16 vCPUs, summing to 21 min.", "phono3py and FourPhonon, phonon Boltzmann transport with three-phonon scattering and randomly sampled four-phonon processes, after a fit of force constants to given forces (15 atoms, 441 three-phonon q-points): 3.2 min on 16 vCPUs (AMD EPYC).", "Together these used 6.5 vCPU-hours."]}}